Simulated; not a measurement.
{"material": "HfNi₂Si₂ on AlGaN₂(10-10)", "family": "contacts to nitride semiconductors", "design": {"semiconductor": "AlGaN2", "face": "(10-10)", "contact": "HfNi2Si2"}, "name": "HfNi₂Si₂ on AlGaN₂(10-10)", "semiconductor": "AlGaN2", "semiconductor_face": "(10-10)", "contact": "HfNi2Si2", "contact_structure": "relaxed from COD 1539240", "contact_space_group": "I4/mmm", "spin": "none, so any magnetic order is left out", "terminating_element": null, "segregated_element": null, "method": "Periodic cells of alternating semiconductor and contact, each with two interfaces and its own orientation of the contact, which takes the strain. The learned potential PET-MAD chose each cell's endings and arrangement. Our DFT code then relaxed all but the semiconductor's middle in r²SCAN (with that build's own PAW datasets, at 510 eV). That build's own runs of the bulk crystals set its energies and levels against tables of the crystals' lattices, energies of formation and HSE06 band edges. Those tables and the comparison with measurements were made beforehand, with older builds of our DFT code. A barrier joins r²SCAN's Fermi level to the bulk's HSE06 band edges through the electrostatic potential in that middle, with spin–orbit coupling in the valence edge. It is the named face's, and the interface energy is the mean of that face's and the opposite one's. The interface energy is against the bulk semiconductor and the strained contact, whose strain energy is the learned potential's, at the chemical potentials given, which are in the middle of any range that is left free, and against the pure element for any added atoms. That with no reservoir has each cell at the potentials that favour it least, of those that the two crystals allow with the difference between the two mixed elements held as given. A relaxation has settled once its forces are under 0.12 eV/Å and the next step promises under 0.03 eV, or once they are under 0.35 eV/Å and two steps have gained under 0.03 eV.", "check_against_measurements": {"summary": "This method failed its comparison with measurements on such contacts. Against published electron barriers of 13 contacts on GaN and AlN, it was 1.16 eV off (root mean square), though studies of n-type and p-type layers differ by more than that among themselves. Within one study, the difference between two contacts was 1.00 eV off, which is worse than the 0.42 eV of predicting none. AlGaN₂, BN, most compounds and interface energies are unchecked. That comparison came before the search was made to favour stoichiometric faces, and a rerun of most of its cases was still worse than predicting none. The calculated gaps of GaN and AlN are 3.15 and 5.61 eV, against a measured 3.43 (Liu et al., MRS Proceedings) and 6.02 (Physical Review B 82, 075208, 2010). So these values are this method's, and aren't known to be a real contact's.", "properties": {}}, "notes": ["this face is nonpolar, but the ordered crystal's two sides differ, so the barrier is one side's, and is rough, as the potential's slope in the semiconductor's middle is followed in a straight line to the face", "every interface is clean and at 0 K; the search lets the outer 3 to 4 Å of each crystal mix, which for a reactive metal can take up most or all of the contact, as that may be only 11 Å thick", "the search is short and can miss the lowest arrangement, and the barriers have no image lowering or band bending", "the k-mesh is shifted to leave out the zone's centre, so states at a band's very edge aren't sampled; a negative barrier means that the Fermi level lies in the band, and its size is rough", "VASP supplied the band edges' small steps from the k-mesh to the true extrema, and the spin–orbit shift", "the two mixed elements' chemical potentials differ as the energies of formation of AlN and GaN do, or as nearly as the contact allows", "in choosing the cells, any more or less N than a stoichiometric face has was priced at whichever end of the semiconductor's range of chemical potentials favours it least", "AlGaN₂ is an ordered crystal, which stands for the alloy with equal parts"], "caution": "Some of these results are doubtful; see the notes after them.", "electron_barrier_eV": 1.17, "hole_barrier_eV": 3.01, "hse06_band_gap_eV": 4.18, "interface_energy_J_per_m2": 1.46, "interface_energy_with_no_reservoir_J_per_m2": 2.22, "values_are": "means over the cells", "cells_without_a_result": 0, "barrier_standard_error_eV": 0.27, "barrier_standard_error_is": "from the 0.27 eV by which such a contact's cells usually scatter", "chemical_potentials_against_the_elements_eV": {"Al": -2.6, "Ga": -0.65, "N": -0.65, "Hf": -1.29, "Ni": -0.65, "Si": -0.65}, "cells": [{"contact_face": "(110)", "contact_strains_percent": [-2.0, -3.2], "area_angstrom2": 48.1, "formula": "Al24Ga26Hf12N51Ni21Si21", "electron_barrier_eV": 1.17, "hole_barrier_eV": 3.01, "interface_energy_J_per_m2": 1.46, "rough_electron_barrier_at_the_opposite_face_eV": 1.23, "k_mesh": [6, 4, 1], "largest_force_eV_per_angstrom": 0.126, "relaxation_settled": true, "thickest_mixed_layer_angstrom": 2.1, "contact_atoms": 54, "contact_atoms_over_3.6_angstrom_from_the_semiconductors": 30, "structure_from_the_learned_potential": {"lattice_angstrom": [[0.0, 5.098, 0.0], [-9.436, 0.0, 0.0], [1.526, -2.51, 38.633]], "species": ["Hf", "Si", "Si", "Hf", "Si", "Si", "Ni", "Ni", "Ni", "Ni", "Ga", "Ga", "Hf", "Si", "Si", "Ga", "N", "N", "N", "Hf", "N", "N", "N", "Al", "Al", "Al", "Ga", "Ga", "N", "N", "N", "Ga", "Al", "N", "Al", "N", "Al", "N", "Ga", "N", "Ga", "N", "Ga", "N", "Al", "N", "Al", "N", "Al", "N", "Ga", "N", "Ga", "N", "Ga", "N", "Al", "N", "Al", "N", "Al", "N", "Ga", "N", "Ga", "N", "Ga", "N", "Al", "N", "Al", "N", "Al", "N", "Ga", "N", "Ga", "N", "Ga", "N", "Al", "N", "Al", "N", "Al", "N", "Ga", "N", "Ga", "N", "Ga", "N", "Al", "Al", "Al", "N", "N", "N", "N", "N", "Ga", "N", "Ga", "Ga", "Al", "Al", "Al", "N", "N", "N", "N", "N", "N", "Ga", "Ga", "Hf", "Si", "Si", "Hf", "Si", "Ni", "Ni", "Ni", "Ni", "Ni", "Si", "Si", "Si", "Si", "Hf", "Hf", "Ni", "Ni", "Ni", "Ni", "Hf", "Hf", "Si", "Si", "Si", "Si", "Ni", "Ni", "Ni", "Ni", "Hf", "Hf", "Si", "Si", "Si", "Si", "Ni", "Ni", "Ni", "Ni"], "cartesian_positions_angstrom": [[-3.011, 2.595, -14.712], [-8.773, 2.724, -14.647], [-6.442, 2.791, -14.589], [-7.666, 0.186, -14.652], [-1.816, 0.097, -14.388], [-4.184, 0.014, -14.349], [-5.552, 1.317, -13.18], [-0.445, 1.438, -13.122], [-0.422, 3.958, -12.996], [-5.426, 3.862, -12.71], [-7.635, 2.724, -12.313], [-2.449, 2.97, -12.08], [-2.939, 0.437, -11.712], [-9.199, 5.266, -11.387], [-6.18, 0.316, -11.294], [-4.714, 2.765, -10.654], [-7.731, 0.432, -10.447], [-4.72, 0.755, -10.374], [-1.136, 0.626, -10.298], [-0.291, 2.601, -10.246], [-4.736, 3.26, -8.752], [-8.048, 3.156, -8.744], [-1.5, 3.207, -8.65], [-7.853, 5.036, -8.609], [-4.703, 5.148, -8.608], [-1.5, 5.099, -8.542], [-6.363, 2.546, -7.855], [-3.15, 2.567, -7.802], [-3.111, 0.595, -7.743], [-6.296, 0.57, -7.742], [-9.387, 0.576, -7.648], [-9.41, 2.525, -7.542], [-6.292, 0.005, -5.909], [-6.305, 3.198, -5.986], [-3.144, 0.012, -5.898], [-3.146, 3.209, -5.961], [-9.426, 0.012, -5.842], [-9.44, 3.234, -5.831], [-7.864, 2.55, -4.994], [-7.864, 0.584, -4.994], [-4.718, 2.55, -4.994], [-4.718, 0.584, -4.994], [-1.573, 2.55, -4.994], [-1.573, 0.584, -4.994], [-4.718, 0.012, -3.178], [-4.718, 3.217, -3.178], [-1.573, 0.012, -3.178], [-1.573, 3.217, -3.178], [-7.864, 0.012, -3.178], [-7.864, 3.217, -3.178], [-6.291, 2.55, -2.27], [-6.291, 0.584, -2.27], [-3.145, 2.55, -2.27], [-3.145, 0.584, -2.27], [-9.436, 2.55, -2.27], [-9.436, 0.584, -2.27], [-3.145, 0.012, -0.454], [-3.145, 3.217, -0.454], [-9.436, 0.012, -0.454], [-9.436, 3.217, -0.454], [-6.291, 0.012, -0.454], [-6.291, 3.217, -0.454], [-4.718, 2.55, 0.454], [-4.718, 0.584, 0.454], [-1.573, 2.55, 0.454], [-1.573, 0.584, 0.454], [-7.864, 2.55, 0.454], [-7.864, 0.584, 0.454], [-1.573, 0.012, 2.27], [-1.573, 3.217, 2.27], [-7.864, 0.012, 2.27], [-7.864, 3.217, 2.27], [-4.718, 0.012, 2.27], [-4.718, 3.217, 2.27], [-3.145, 2.55, 3.178], [-3.145, 0.584, 3.178], [-9.436, 2.55, 3.178], [-9.436, 0.584, 3.178], [-6.291, 2.55, 3.178], [-6.291, 0.584, 3.178], [-9.436, 0.012, 4.994], [-9.436, 3.217, 4.994], [-6.291, 0.012, 4.994], [-6.291, 3.217, 4.994], [-3.145, 0.012, 4.994], [-3.145, 3.217, 4.994], [-1.577, 2.553, 5.9], [-1.572, 0.586, 5.912], [-7.861, 2.553, 5.886], [-7.865, 0.591, 5.899], [-4.717, 2.553, 5.896], [-4.716, 0.589, 5.902], [-7.861, 5.112, 7.686], [-4.708, 5.107, 7.69], [-1.576, 5.104, 7.705], [-7.857, 3.222, 7.724], [-4.72, 3.215, 7.74], [-1.589, 3.208, 7.752], [-6.288, 0.6, 8.584], [-9.426, 0.59, 8.616], [-9.428, 2.552, 8.598], [-3.145, 0.571, 8.625], [-6.291, 2.559, 8.63], [-3.169, 2.536, 8.66], [-6.251, 5.133, 10.343], [-0.009, 5.124, 10.391], [-3.14, 5.083, 10.408], [-9.431, 3.225, 10.447], [-6.3, 3.248, 10.488], [-3.197, 3.196, 10.536], [-4.705, 0.619, 11.238], [-1.572, 0.563, 11.288], [-7.822, 0.608, 11.298], [-1.601, 2.556, 11.368], [-4.748, 2.63, 11.621], [-7.869, 2.732, 11.729], [-4.912, 0.299, 12.979], [-7.354, 0.328, 13.064], [-1.492, 0.34, 13.383], [-0.901, 2.888, 13.644], [-6.062, 2.195, 13.878], [-3.746, 3.958, 14.248], [-8.464, 4.035, 14.369], [-8.588, 1.518, 14.488], [-3.721, 1.405, 14.514], [-4.918, 2.77, 15.876], [-2.638, 0.09, 15.927], [-7.255, 2.754, 15.886], [-0.289, 0.15, 15.935], [-6.13, 0.2, 16.072], [-1.479, 2.678, 16.177], [-3.801, 3.981, 17.362], [-8.492, 1.461, 17.25], [-3.8, 1.438, 17.3], [-8.502, 3.988, 17.267], [-1.426, 0.157, 18.656], [-6.156, 2.723, 18.633], [-5.039, 0.177, 18.68], [-0.278, 2.711, 18.684], [-7.304, 0.174, 18.65], [-2.557, 2.697, 18.717], [-3.809, 1.436, 20.032], [-8.499, 3.993, 20.022], [-3.807, 3.986, 20.025], [-8.496, 1.441, 20.027], [-1.425, 2.698, 21.417], [-6.153, 0.181, 21.354], [-5.042, 2.735, 21.375], [-0.29, 0.158, 21.363], [-7.311, 2.725, 21.4], [-2.554, 0.136, 21.341], [-3.754, 3.966, 22.778], [-8.573, 1.465, 22.77], [-3.729, 1.471, 22.656], [-8.557, 3.981, 22.796]]}, "structure_relaxed_in_r2scan": {"lattice_angstrom": [[0.0, 5.098, 0.0], [-9.436, 0.0, 0.0], [1.551, -2.499, 38.638]], "species": ["Hf", "Si", "Si", "Hf", "Si", "Si", "Ni", "Ni", "Ni", "Ni", "Ga", "Ga", "Hf", "Si", "Si", "Ga", "N", "N", "N", "Hf", "N", "N", "N", "Al", "Al", "Al", "Ga", "Ga", "N", "N", "N", "Ga", "Al", "N", "Al", "N", "Al", "N", "Ga", "N", "Ga", "N", "Ga", "N", "Al", "N", "Al", "N", "Al", "N", "Ga", "N", "Ga", "N", "Ga", "N", "Al", "N", "Al", "N", "Al", "N", "Ga", "N", "Ga", "N", "Ga", "N", "Al", "N", "Al", "N", "Al", "N", "Ga", "N", "Ga", "N", "Ga", "N", "Al", "N", "Al", "N", "Al", "N", "Ga", "N", "Ga", "N", "Ga", "N", "Al", "Al", "Al", "N", "N", "N", "N", "N", "Ga", "N", "Ga", "Ga", "Al", "Al", "Al", "N", "N", "N", "N", "N", "N", "Ga", "Ga", "Hf", "Si", "Si", "Hf", "Si", "Ni", "Ni", "Ni", "Ni", "Ni", "Si", "Si", "Si", "Si", "Hf", "Hf", "Ni", "Ni", "Ni", "Ni", "Hf", "Hf", "Si", "Si", "Si", "Si", "Ni", "Ni", "Ni", "Ni", "Hf", "Hf", "Si", "Si", "Si", "Si", "Ni", "Ni", "Ni", "Ni"], "cartesian_positions_angstrom": [[-3.022, 2.593, -14.72], [-8.812, 2.728, -14.655], [-6.461, 2.795, -14.606], [-7.69, 0.175, -14.666], [-1.841, 0.086, -14.386], [-4.227, 0.017, -14.338], [-5.65, 1.294, -13.172], [-0.434, 1.401, -13.125], [-0.496, 3.918, -12.978], [-5.498, 3.854, -12.684], [-7.658, 2.661, -12.376], [-2.502, 2.912, -12.094], [-2.991, 0.386, -11.695], [-9.237, 5.206, -11.384], [-6.228, 0.305, -11.281], [-4.722, 2.8, -10.648], [-7.786, 0.472, -10.424], [-4.768, 0.785, -10.361], [-1.184, 0.612, -10.295], [-0.3, 2.568, -10.289], [-4.729, 3.273, -8.719], [-8.025, 3.165, -8.718], [-1.484, 3.196, -8.631], [-7.865, 5.044, -8.607], [-4.713, 5.16, -8.611], [-1.506, 5.087, -8.55], [-6.358, 2.555, -7.859], [-3.14, 2.571, -7.813], [-3.114, 0.598, -7.739], [-6.301, 0.585, -7.726], [-9.397, 0.577, -7.641], [-9.406, 2.527, -7.557], [-6.293, 0.006, -5.916], [-6.302, 3.2, -5.966], [-3.145, 0.012, -5.911], [-3.142, 3.208, -5.947], [-9.428, 0.01, -5.855], [-9.439, 3.232, -5.821], [-7.864, 2.55, -4.994], [-7.864, 0.584, -4.994], [-4.718, 2.55, -4.994], [-4.718, 0.584, -4.994], [-1.573, 2.55, -4.994], [-1.573, 0.584, -4.994], [-4.718, 0.012, -3.178], [-4.718, 3.217, -3.178], [-1.573, 0.012, -3.178], [-1.573, 3.217, -3.178], [-7.864, 0.012, -3.178], [-7.864, 3.217, -3.178], [-6.291, 2.55, -2.27], [-6.291, 0.584, -2.27], [-3.145, 2.55, -2.27], [-3.145, 0.584, -2.27], [-9.436, 2.55, -2.27], [-9.436, 0.584, -2.27], [-3.145, 0.012, -0.454], [-3.145, 3.217, -0.454], [-9.436, 0.012, -0.454], [-9.436, 3.217, -0.454], [-6.291, 0.012, -0.454], [-6.291, 3.217, -0.454], [-4.718, 2.55, 0.454], [-4.718, 0.584, 0.454], [-1.573, 2.55, 0.454], [-1.573, 0.584, 0.454], [-7.864, 2.55, 0.454], [-7.864, 0.584, 0.454], [-1.573, 0.012, 2.27], [-1.573, 3.217, 2.27], [-7.864, 0.012, 2.27], [-7.864, 3.217, 2.27], [-4.718, 0.012, 2.27], [-4.718, 3.217, 2.27], [-3.145, 2.55, 3.178], [-3.145, 0.584, 3.178], [-9.436, 2.55, 3.178], [-9.436, 0.584, 3.178], [-6.291, 2.55, 3.178], [-6.291, 0.584, 3.178], [-9.436, 0.012, 4.994], [-9.436, 3.217, 4.994], [-6.291, 0.012, 4.994], [-6.291, 3.217, 4.994], [-3.145, 0.012, 4.994], [-3.145, 3.217, 4.994], [-1.577, 2.553, 5.914], [-1.572, 0.587, 5.903], [-7.862, 2.553, 5.898], [-7.864, 0.592, 5.888], [-4.717, 2.552, 5.908], [-4.716, 0.589, 5.892], [-7.863, 5.116, 7.69], [-4.708, 5.11, 7.697], [-1.577, 5.108, 7.715], [-7.859, 3.224, 7.716], [-4.718, 3.216, 7.732], [-1.59, 3.209, 7.746], [-6.288, 0.607, 8.567], [-9.426, 0.596, 8.6], [-9.427, 2.556, 8.619], [-3.148, 0.576, 8.617], [-6.292, 2.565, 8.645], [-3.17, 2.538, 8.68], [-6.263, 5.144, 10.345], [-0.006, 5.131, 10.4], [-3.145, 5.083, 10.426], [-9.434, 3.234, 10.433], [-6.306, 3.258, 10.465], [-3.2, 3.194, 10.524], [-4.717, 0.618, 11.227], [-1.572, 0.569, 11.262], [-7.822, 0.645, 11.259], [-1.595, 2.556, 11.368], [-4.752, 2.643, 11.649], [-7.857, 2.758, 11.736], [-4.958, 0.275, 12.971], [-7.368, 0.333, 13.046], [-1.492, 0.318, 13.378], [-0.948, 2.874, 13.628], [-6.045, 2.248, 13.827], [-3.724, 3.941, 14.177], [-8.524, 4.051, 14.331], [-8.616, 1.532, 14.449], [-3.707, 1.397, 14.435], [-4.899, 2.769, 15.846], [-2.652, 0.112, 15.92], [-7.256, 2.769, 15.831], [-0.298, 0.174, 15.928], [-6.121, 0.21, 16.06], [-1.471, 2.705, 16.17], [-3.8, 3.989, 17.345], [-8.474, 1.481, 17.192], [-3.802, 1.452, 17.283], [-8.494, 3.998, 17.217], [-1.413, 0.169, 18.704], [-6.154, 2.734, 18.63], [-5.032, 0.191, 18.669], [-0.251, 2.719, 18.659], [-7.315, 0.188, 18.621], [-2.555, 2.706, 18.703], [-3.807, 1.447, 20.026], [-8.482, 4.004, 20.013], [-3.811, 3.998, 20.01], [-8.485, 1.449, 20.026], [-1.417, 2.704, 21.352], [-6.147, 0.198, 21.332], [-5.021, 2.751, 21.375], [-0.277, 0.16, 21.37], [-7.313, 2.737, 21.404], [-2.556, 0.14, 21.34], [-3.735, 3.969, 22.797], [-8.587, 1.478, 22.773], [-3.704, 1.486, 22.658], [-8.566, 3.981, 22.825]]}}], "notes_on_the_results": {"notes": ["in its cell the two crystals have mixed, so the interface isn't abrupt: the barrier there is that of the mixed layer found, and not of the contact's own crystal and face, and the interface energy includes the heat of that reaction, as far as this thin cell and short search let it go", "the search could add or remove atoms at the chemical potentials given, as if from a reservoir, and the interface energy includes what that gained; had the two crystals been their only source, with pure elements left over or the alloy's proportions shifted, the same cells would give 2.22 J/m², or less if those elements reacted in turn"]}, "run_times": ["structure search with the learned potential PET-MAD (155 atoms): 575 s on 16 vCPUs (Intel Xeon).", "r²SCAN relaxation of a contact's cell in our DFT code (155 atoms): 236 s on 16 vCPUs (AMD EPYC).", "r²SCAN single point of a contact's cell in our DFT code (155 atoms): 111 s on 16 vCPUs (AMD EPYC).", "r²SCAN single point of the bulk semiconductor in our DFT code (4 atoms): 4 s on 16 vCPUs (AMD EPYC).", "r²SCAN single points of the bulk references in our DFT code, 4 runs (1 to 5 atoms): 5 to 36 s each on 8 vCPUs (AMD EPYC, Intel Xeon).", "r²SCAN single points of the bulk references in our DFT code, 4 runs (1 to 4 atoms): 4 to 7 s each on 16 vCPUs (AMD EPYC)."]}